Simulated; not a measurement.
{"formula": "AgBiSn2S4", "space_group": "P2/m", "property": "Mössbauer parameters", "of": {"nucleus": "119Sn"}, "method": {"name": "r²SCAN", "program": "dft", "known_error": "In our tests its isomer shifts missed 27 measured ones by 0.12 mm/s on average, and its splittings were typically a quarter off, and too large for tin(II)."}, "notes": ["The parameters are for atoms at rest. Velocities are for the γ ray of 23.87 keV. The splitting has the sign of eQVzz, for the excited level's tabulated quadrupole moment Q of −132 mb (Stone, IAEA, INDC(NDS)-0833, 2021). A site's number counts its element's sites in the structure's order.", "The isomer shift is against CaSnO₃ or SnO₂, from the density at the nucleus by a straight line that is fitted to the measured shifts of 27 sites. How well it ranks similar crystals hasn't been tested.", "Spin–orbit coupling is left out, which can move the gradients at and beside Bi and Sn. In our tests it moved some heavy elements' by next to nothing, and Bi's in Bi₂Se₃ by over half.", "The remaining notes are on the crystal's structure and ground state.", "r²SCAN puts Cu's and Ag's filled d levels too high, so such a compound's gap is typically 0.6 to 1.1 eV too narrow, and can close."], "values": {"sites": {"Sn1": {"isomer_shift_mm_per_s": 3.68, "quadrupole_splitting_mm_per_s": 0.29, "Vzz_1e21_V_per_m2": -3.47, "asymmetry": 0.1, "Vzz_axis": "at 13° to its shortest bond (to S)"}, "Sn2": {"isomer_shift_mm_per_s": 3.94, "quadrupole_splitting_mm_per_s": -0.21, "Vzz_1e21_V_per_m2": 2.55, "asymmetry": 0.32, "Vzz_axis": "towards a neighbouring S"}}, "mean_isomer_shift_mm_per_s": 3.81}, "structure": {"cell": {"a": 6.94, "b": 4.085, "c": 6.969, "beta": 109.07}, "sites": [["Ag", "1a", 0, 0, 0], ["Bi", "1f", 0, 0.5, 0.5], ["Sn", "1e", 0.5, 0.5, 0], ["Sn", "1g", 0.5, 0, 0.5], ["S", "2m", 0.2417, 0, 0.7548], ["S", "2n", 0.2444, 0.5, 0.2461]], "relaxed_in": "r²SCAN", "starting_structure": "a calculated one from the Alexandria database"}, "ground_state": {"method": "r²SCAN", "program": "dft", "energy_above_hull_meV_per_atom": 86, "magnetic_order": "none"}, "notes_on_the_results": {"notes": ["By Löwdin's projections, Sn1's valence shell holds 1.84 s and 1.64 p electrons, of which the p orbital along the axis of Vzz holds 0.56 electrons, and the two across it 0.54 each on average; Sn2's valence shell holds 1.93 s and 1.64 p electrons, of which the p orbital along the axis of Vzz holds 0.53 electrons, and the two across it 0.55 each on average. These counts move charge from anions to cations, so they compare only between sites with like neighbours, and to about 0.03 electron. In our tests an imbalance of under 0.2 electron followed the gradient poorly. In a few test crystals an s electron was worth about +3.6 mm/s of shift, and a p electron −0.4.", "The remaining notes are on the crystal's structure and ground state.", "Spin–orbit coupling takes the ground state's density of states at the Fermi level from 0.06 to 0.09 per eV per atom."]}, "run_times": {"this_property": ["r²SCAN single point with electric field gradients, 2 runs (8 atoms): 15 s (960 k-points) and 24 s (2,000 k-points) on 16 vCPUs (AMD EPYC).", "r²SCAN single point (8 atoms, 432 k-points): 14 s on 16 vCPUs (AMD EPYC).", "Together these used 14 vCPU-minutes."]}}